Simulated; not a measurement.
{"formula": "FeSn3", "space_group": "I4_1/acd", "property": "relaxed structure and formation energy", "method": {"name": "r²SCAN", "program": "dft", "known_error": "On magnetic metals in our tests, it missed measured formation enthalpies by 0.08 eV per atom and volumes by 2% on average. Its competing phases and elements may have used any of our builds. Put on one zero, their energies agreed within 0.13 meV per atom in nine of ten, but about one magnetic run in fifty ended in another state."}, "notes": ["The values with spin–orbit coupling rest on a further run, with no atom moved and the spins started along c. All the others leave it out.", "The hull is built from a list of measured and predicted phases of these elements, in the same method. Most of those were relaxed by a learned potential and then loosely by DFT, which in a few left the potential's cell as it was.", "In our tests the cohesive energies of 22 transition metals missed by 0.4 eV per atom on average, and a compound carries its elements' errors in proportion.", "The states at the Fermi level are averaged over about 0.1 eV.", "A label such as Sn1 counts that element's sites, in the structure's order.", "The formation energy is relative to ferromagnetic bcc Fe and grey Sn.", "r²SCAN puts the magnetic metals Cr, Fe and Co too low in energy beside many of their compounds, so one that has been made can seem unstable, most of all where that element is among its competing phases. In our tests, the formation energies of CoSb, Co₂P, Zr₂Co, HfCo₂, FeGe, FeSi and Cr₃Si lay about 0.1 to 0.2 eV per atom above measured ones, but those of Pt's alloys with Cr or Fe (CrPt₃, FePt, FePt₃ and Fe₃Pt) lay about as far below. r²SCAN puts grey tin, the reference for Sn, about 0.1 eV per atom too far below white tin, the metal (against the real difference in Mehl et al., arXiv:2010.07168). So a metal's formation energy can be about 0.1 eV too high for each Sn atom, as our fit to measured intermetallics also finds, with a wide scatter. That changes its energy above the hull only where elemental Sn is a competing phase.", "r²SCAN can give a metal moments that are too large, or that the real one lacks, and can choose the wrong order."], "structure": {"origin_choice": 2, "cell": {"a": 6.436, "c": 35.29}, "sites": [["Fe", "16d", 0, 0.25, 0.3389], ["Sn", "16f", 0.1571, 0.4071, 0.125], ["Sn", "32g", 0.2358, 0.0126, 0.0427]], "relaxed_in": "r²SCAN", "before_relaxation": {"source": "a guess, made by putting other elements into another crystal's structure, and relaxing or resizing it with learned potentials", "space_group": "I4_1/acd", "origin_choice": 2, "cell": {"a": 6.444, "c": 34.58}, "sites": [["Fe", "16d", 0, 0.25, 0.3386], ["Sn", "16f", 0.1555, 0.4055, 0.125], ["Sn", "32g", 0.2217, 0.0244, 0.0425]]}}, "values": {"formation_energy_eV_per_atom": 0.159, "energy_above_hull_meV_per_atom": 159, "cohesive_energy_eV_per_atom": 3.45, "band_gap_eV": 0.0, "states_at_fermi_level_per_eV_per_atom": 0.41, "unenhanced_sommerfeld_coefficient_mJ_per_K2_per_mol_of_atoms": 0.96, "density_g_per_cm3": 7.49, "volume_Å3_per_atom": 22.84, "magnetic_order": "ferromagnetic", "kind_of_order_is_decided_in_this_method": true, "net_moment_μB_per_formula_unit": 2.23, "formation_energy_with_spin_orbit_eV_per_atom": 0.162, "band_gap_with_spin_orbit_eV": 0.0, "states_at_fermi_level_with_spin_orbit_per_eV_per_atom": 0.41, "dimensions_of_bonding": 3, "is_polar": false, "nearest_neighbours_Å": {"Fe–Fe": 2.55, "Fe–Sn": 2.74}, "neighbours": {"Fe": "1 Fe at 2.55 Å and 8 Sn (4 at 2.74, 2 at 2.80 and 2 at 2.81 Å)", "Sn1": "4 Fe at 2.74 Å and 3 Sn (1 at 2.86 and 2 at 3.06 Å)", "Sn2": "2 Fe at 2.80 and 2.81 Å and 6 Sn (1 at 3.02, 1 at 3.06 and 4 at 3.22 Å)"}, "lowest_mixture_of_other_formulas": [{"formula": "Sn", "share_of_atoms": 0.75}, {"formula": "Fe", "share_of_atoms": 0.25}], "energy_above_that_mixture_meV_per_atom": 159}, "notes_on_the_results": {"notes": ["DFT reaches this structure both by itself and after a learned potential has taken the relaxation's first steps. No distortion of lower symmetry was looked for, except any that an order of spins or orbitals brings, so the crystal may be unstable against one.", "Another structure of this formula, one built by analogy with a form of CoSn₃, in space group Cmce, is level with the crystal, and has nearly the same volume.", "The relaxed crystal is itself among the listed phases, one built by analogy with a form of CoSn₃."]}, "run_times": {"relaxation_and_ground_state": ["The learned potential PET-OMat, first guess at the structure, which DFT may not use (32 atoms): 9 s on 4 vCPUs (Intel Xeon).", "r²SCAN single point, 19 runs: from 13 s (32 atoms, 25 k-points, spin-polarised) to 3.7 min (128 atoms, 32 k-points, spin-polarised, light settings) on 16 vCPUs, summing to 20 min.", "r²SCAN relaxation, 6 runs (spin-polarised): from 22 s (32 atoms, 25 k-points, 4 steps) to 4.1 min (64 atoms, 32 k-points, 5 steps) on 16 vCPUs (AMD EPYC), summing to 10 min.", "r²SCAN single point with band energies (32 atoms, 128 k-points, bands at 51 k-points, spin-polarised): 1.9 min on 16 vCPUs (AMD EPYC).", "r²SCAN single point with density of states (32 atoms, 25 k-points, 200-point k-mesh for the density of states, spin-polarised): 34 s on 16 vCPUs (AMD EPYC).", "r²SCAN+SOC single point with density of states (32 atoms, 25 k-points, 200-point k-mesh for the density of states): 3.2 min on 16 vCPUs (Intel Xeon).", "Together these used 9.6 vCPU-hours."]}}